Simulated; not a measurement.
{"material": "amorphous Si₄₁Al₃₀La₂₉ oxynitride with 32% N", "nominal_atomic_percent": {"Al": 12.15, "La": 11.74, "N": 19.04, "O": 40.47, "Si": 16.6}, "how_its_cells_were_made": "The learned potential PET-MAD-S 1.6 cooled 6 melts of about 100 atoms (starting temperature 3700 to 4400 K) at 81 to 96 K/ps, with its pressure corrected to DFT's, to 45% of their starting temperature, and then to 300 K in a few ps. VASP, in r²SCAN+rVV10 without spin, then relaxed each glass's atoms and volume at 0 K. Springs kept the hot anions from pairing. So fast a quench leaves more disorder than a real glass has, and the composition may really crystallise or unmix.", "cell": "Number 5 of 6. One cell's values scatter about the glass's.", "atoms_in_the_cell": {"Al": 12, "La": 11, "N": 19, "O": 40, "Si": 17}, "structure": {"method": "A learned potential's quench, last relaxed in r²SCAN+rVV10 by our DFT code.", "cubic_cell_side_angstrom": 11.052, "positions_angstrom": {"Al": [[7.28, 10.3, 5.49], [5.08, 2.57, 8.22], [10.85, 4.57, 8.57], [3.74, 0.95, 6.18], [1.15, 7.26, 1.49], [2.19, 9.15, 7.13], [6.03, 4.58, 6.24], [9.95, 8.5, 1.25], [4.06, 6.42, 7.85], [6.97, 2.01, 10.58], [0.25, 0.07, 8.73], [8.48, 11.01, 10.74]], "La": [[11.0, 2.71, 0.54], [8.86, 0.75, 2.83], [2.73, 2.05, 2.88], [7.56, 7.18, 7.12], [10.82, 7.49, 4.27], [6.59, 6.68, 0.21], [5.23, 10.04, 8.73], [3.29, 4.48, 0.14], [8.93, 1.95, 6.97], [4.18, 6.19, 3.5], [4.58, 9.48, 2.02]], "N": [[6.77, 2.88, 8.94], [4.36, 7.02, 1.27], [2.48, 2.29, 6.54], [2.75, 4.34, 4.63], [6.77, 5.16, 2.08], [4.53, 6.43, 9.66], [10.58, 7.06, 0.36], [1.49, 9.76, 8.7], [9.52, 10.96, 9.24], [1.61, 6.43, 3.09], [1.16, 1.72, 9.12], [2.37, 2.31, 0.49], [0.49, 8.91, 2.18], [8.27, 9.61, 4.16], [0.09, 6.39, 8.57], [2.03, 6.73, 10.96], [3.74, 8.09, 7.17], [3.2, 10.3, 6.02], [3.68, 9.05, 10.59]], "O": [[7.18, 7.05, 4.17], [3.75, 2.85, 9.33], [0.15, 0.68, 2.19], [8.54, 1.61, 0.39], [9.69, 3.16, 2.42], [9.1, 7.61, 2.56], [9.0, 9.95, 0.96], [2.92, 5.12, 7.31], [7.06, 0.97, 5.08], [8.21, 10.62, 6.96], [9.27, 3.78, 8.91], [1.39, 3.87, 2.29], [6.73, 0.25, 10.3], [4.49, 1.54, 4.62], [4.35, 8.42, 4.28], [7.63, 4.33, 6.94], [4.75, 3.5, 6.67], [0.04, 0.86, 7.06], [7.43, 8.97, 8.85], [6.05, 4.81, 4.55], [9.75, 6.72, 6.28], [8.65, 4.9, 4.18], [7.52, 5.76, 9.15], [3.38, 0.33, 9.86], [4.97, 0.98, 7.5], [0.17, 3.48, 7.26], [5.93, 0.16, 2.84], [6.73, 8.44, 1.96], [9.72, 8.64, 7.85], [0.56, 4.64, 10.22], [4.36, 3.86, 2.27], [5.57, 6.11, 6.89], [9.51, 2.41, 4.82], [0.0, 4.64, 4.35], [0.83, 8.18, 6.42], [2.59, 10.76, 2.39], [6.0, 3.04, 0.53], [1.24, 10.49, 0.13], [6.59, 2.59, 3.11], [5.93, 9.37, 6.18]], "Si": [[7.25, 5.47, 3.65], [1.46, 4.82, 3.62], [1.06, 2.13, 7.44], [7.72, 4.25, 8.62], [8.73, 9.83, 8.3], [7.77, 8.32, 3.21], [2.65, 1.79, 9.99], [3.06, 3.91, 6.24], [9.75, 3.74, 3.92], [3.63, 7.36, 10.78], [1.1, 10.44, 1.79], [2.39, 10.02, 10.1], [5.97, 3.66, 2.01], [0.5, 6.37, 10.25], [5.94, 1.32, 3.94], [10.74, 7.46, 7.36], [4.31, 9.0, 5.81]]}}, "density": {"method": "The volume that VASP's r²SCAN+rVV10 gave after the learned potential's quench.", "known_error": "It was 4% from the measured density (root mean square) in 45 oxide glasses and dense films.", "g_per_cm3": 3.98}, "thermal_conductivity": {"method": "Calculated by the harmonic theory of Allen and Feldman, in r²SCAN+rVV10 without spin, by our plane-wave PAW DFT code. That relaxed the cell's atoms again at its volume, to 0.003 eV/Å, and found its force constants by perturbation theory, at 500 eV and Γ. They were interpolated to 4×4×4 wavevectors, with the long-ranged forces of the Born charges. A mode's diffusivity sums its couplings to the others by the heat flux, and we gave that sum's delta function a Gaussian's standard deviation of 1.4 meV, which is four spacings of the lower half of the modes. The modes have Bose–Einstein statistics, and the structure is frozen at every temperature. Anharmonicity, the long free paths of sound waves, any electrons' heat and a film's interfaces are left out.", "known_error": "It usually reads low, and it failed its check on films. For about 55 bulk oxide glasses at room temperature, it gave a median 0.8 of the measured value, and 0.65 to 1.1 for eight in ten. About a quarter of those were measured as diffusivities, which we multiplied by our own heat capacities. For 19 oxide and nitride films the median was 0.8 too, but that range was 0.5 to 1.6, and it predicted the changes between one laboratory's films no better than assuming none. In–Zn and In–Ga–Zn oxides read 0.45 to 0.75, and no oxide of Hf or Zr could be checked. Other temperatures are nearly unchecked, and the cold values can be much lower still, as Si₃N₄'s was at 100 K.", "at_300_k_w_per_m_k": 0.772, "along_x_y_and_z_at_300_k_w_per_m_k": [0.755, 0.821, 0.741], "by_temperature_w_per_m_k": {"100 K": 0.359, "150 K": 0.516, "200 K": 0.63, "250 K": 0.712, "300 K": 0.772, "400 K": 0.851, "500 K": 0.898, "600 K": 0.927}}, "dielectric_response": {"method": "Perturbation theory in r²SCAN+rVV10 by our DFT code, on a shifted 2×2×2 mesh, with the ions' part from the harmonic modes at Γ. One soft mode can dominate that part in a cell.", "known_error": "These weren't themselves checked against measurements. In 356 oxide cells both constants were a median 2% above those of a method in VASP, whose static constant erred by about 25% against measured oxides. That one was 1.6 to 1.8 times too high for five of nine films with much La or Zr, and only 0.4 to 0.6 of the four highest measured constants, those of Nb₂O₅, SrTa₂O₆, LaLuO₃ and a bismuth borate.", "electronic_dielectric_constant": 3.5, "static_dielectric_constant": 11.1, "mean_born_charges_e": {"Al": 2.62, "La": 3.95, "N": -2.38, "O": -2.07, "Si": 3.12}}, "run_times": ["r²SCAN+rVV10 relaxation, perturbation theory with a field and Allen–Feldman sums in our DFT code (99 atoms): 447 s on 16 vCPUs (AMD EPYC)."]}